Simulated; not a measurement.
{"formula": "MgCu5Ga2", "space_group": "P4/mmm", "property": "optical response and colour of a metal", "method": {"name": "r²SCAN", "program": "dft", "known_error": "In our tests on 21 metals, its reflectance near 633 nm missed the measured one by 4 percentage points in the median, but by 19 to 28 in copper, TiN and AuAl₂, and in an earlier test by 38 in VN."}, "notes": ["The spectrum is that of independent particles, without local fields or spin–orbit coupling. The free electrons' damping isn't calculated, but taken as 0.1 eV. The transitions between bands are smeared by 0.1 eV, and their lifetimes, which would smooth peaks and dips, are left out.", "A reflectance is a flat surface's at normal incidence, and the colour is that of its mirror reflection in daylight. They and ε are means over polarisations. The film is free-standing and has that mean ε, and the sunlight is AM1.5G. The sphere is far smaller than the wavelength, and a value for a range is a mean over photon energy. The dip is the lowest clear local minimum from 390 to 750 nm, and its place is only rough.", "r²SCAN puts the filled d bands of Cu too high, so any transitions from them begin too low, in a true metal by some tenths of an eV.", "The lowest plasmon is taken as the first energy at which ε₁ rises through zero with an ε₂ under 2, or under 5 if that zero is sharp. The strongest peak of energy loss can lie far higher. Over 8 eV ε₁ often grazes zero, so the plasmon can be many eV wide, and another zero could have counted. Its energy hasn't been tested against measurement."], "structure": {"cell": {"a": 4.167, "c": 5.977}, "sites": [["Mg", "1a", 0, 0, 0], ["Cu", "1d", 0.5, 0.5, 0.5], ["Cu", "4i", 0, 0.5, 0.2657], ["Ga", "1b", 0, 0, 0.5], ["Ga", "1c", 0.5, 0.5, 0]], "relaxed_in": "r²SCAN", "starting_structure": "a calculated one from the Open Quantum Materials Database"}, "values": {"unscreened_plasma_energy_of_free_electrons_eV": 8.12, "least_unscreened_plasma_energy_over_polarisations_eV": 7.73, "polarisation_of_plasmon_and_onset": "none, as they are those of the mean ε", "lowest_plasmon_eV": 14.16, "interband_onset_eV": null, "reflectance_percent": {"450 nm": 53, "550 nm": 40, "633 nm": 46, "650 nm": 60}, "permittivity_at_633_nm": {"ε1": -2.2, "ε2": 4.4}, "dip_in_reflectance": {"wavelength_nm": 600, "reflectance_percent": 33}, "interband_ε2": {"0.5 eV": 43, "0.75 eV": 13, "1 eV": 6.7, "1.25 eV": 3.2, "1.5 eV": 1.9, "2 eV": 4.4, "3 eV": 16, "5 eV": 6.3}, "plasmonic_quality_−ε1/ε2_at_633_nm": 0.49, "colour_CIELAB": {"L*": 70, "a*": 3, "b*": -13, "C*": 13}, "sunlight_absorbed_by_an_opaque_piece_percent": 26, "daylight_through_a_10_nm_film_percent": 40, "width_of_hyperbolic_range_eV": 0.0, "absorption_of_a_small_sphere_in_water_um2_per_um3": {"400 to 700 nm": 20, "700 to 1350 nm": 1.8}, "mean_interband_ε2_from_800_to_2500_nm": 9.5}, "ground_state": {"method": "r²SCAN", "program": "dft", "energy_above_hull_meV_per_atom": 59, "magnetic_order": "none"}, "notes_on_the_results": {"notes": ["The free electrons' plasma energy is 8.12 eV (8.3 across c and 7.7 along c). The mean ε₁ first rises through zero at 2.03 eV, but with an ε₂ of 5.8 that is too damped to count as a plasmon. The lowest zero that is sharp, or has little loss, is the plasmon at 14.16 eV.", "Up to 8 eV, the mean ε₂ of the transitions between bands has a local peak of 17 at 2.7 eV. It is already over 1 at 0.3 eV, the lowest energy that is looked at, so no onset is given. A clear window, in which it stays under 1 just above the plasmon, is looked for only where the plasmon lies under 5 eV.", "At 633 nm, by axis, ε is −3.1 + 3.7i across c and −0.28 + 5.9i along c. Depending on the polarisation, it reflects 52% across c and 35% along c, a contrast of 17 points.", "Between 0.5 and 5 eV, a small sphere of it in water absorbs with its most prominent peak at 1.92 eV, where its cross-section for each volume is 52 μm² per μm³ and ε is −4.5 + 3.2i for the polarisation that absorbs most. By 5 eV that cross-section has risen further, to 85. The sphere's plasmon needs ε₁ near −3.5 and a small ε₂.", "From 2.48 eV to 2.74 eV, ε₁ is negative for one polarisation and positive for another, and that is the widest of several such stretches. But to count as hyperbolic it has to be larger in size than ε₂ in both, and no such range is 0.05 eV wide. Within that stretch it comes nearest at 2.61 eV, where ε is 1.8 + 17i across c and −2.2 + 19i along c."]}, "run_times": {"this_property": ["r²SCAN single point with independent-particle optics (8 atoms, 576 k-points, 101 bands, k·p interpolation between the k-points): 71 s on 4 vCPUs (AMD EPYC)."]}}